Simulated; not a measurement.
{"formula": "Ca2Pd3Al9", "space_group": "C2/c", "property": "electric field gradients and quadrupole couplings", "method": {"name": "r²SCAN", "program": "our DFT code", "known_error": "In our tests on 74 crystals, 83 quadrupole couplings of various elements lay typically 10% from the measured ones, and within 25% four times in five, though small ones can be far off."}, "notes": ["The gradients are for atoms at rest. Vzz is the tensor's principal value of largest size. A coupling is the size of eQVzz/h, for the isotope's tabulated quadrupole moment Q (Stone, IAEA, INDC(NDS)-0833, 2021). A site's number counts its element's sites in the structure's order."], "caution": "Some of these results are doubtful; see the notes after them.", "values": {"sites": {"Ca": {"Vzz_1e21_V_per_m2": -0.13, "asymmetry": 0.89, "isotope": "43Ca", "quadrupole_coupling_size_MHz": 0.123, "highest_NQR_line_MHz": 0.024}, "Pd1": {"Vzz_1e21_V_per_m2": 1.6, "asymmetry": 0.3, "isotope": "105Pd", "quadrupole_coupling_size_MHz": 25.5, "highest_NQR_line_MHz": 7.53}, "Pd2": {"Vzz_1e21_V_per_m2": 0.86, "asymmetry": 0.94, "isotope": "105Pd", "quadrupole_coupling_size_MHz": 13.7, "highest_NQR_line_MHz": 3.66}, "Al1": {"Vzz_1e21_V_per_m2": 1.38, "asymmetry": 0.51, "Vzz_axis": "at 82° to its shortest bond (to Pd)", "isotope": "27Al", "quadrupole_coupling_size_MHz": 4.87, "highest_NQR_line_MHz": 1.4}, "Al2": {"Vzz_1e21_V_per_m2": 1.82, "asymmetry": 0.1, "Vzz_axis": "at 74° to its shortest bond (to Pd)", "isotope": "27Al", "quadrupole_coupling_size_MHz": 6.44, "highest_NQR_line_MHz": 1.93}, "Al3": {"Vzz_1e21_V_per_m2": 1.26, "asymmetry": 0.51, "Vzz_axis": "at 87° to its shortest bond (to Pd)", "isotope": "27Al", "quadrupole_coupling_size_MHz": 4.48, "highest_NQR_line_MHz": 1.28}, "Al4": {"Vzz_1e21_V_per_m2": 3.17, "asymmetry": 0.03, "Vzz_axis": "at 77° to its shortest bond (to Pd)", "isotope": "27Al", "quadrupole_coupling_size_MHz": 11.2, "highest_NQR_line_MHz": 3.37}, "Al5": {"Vzz_1e21_V_per_m2": 1.67, "asymmetry": 0.1, "Vzz_axis": "at 73° to its shortest bond (to Pd)", "isotope": "27Al", "quadrupole_coupling_size_MHz": 5.91, "highest_NQR_line_MHz": 1.77}}}, "structure": {"cell": {"a": 13.26, "b": 7.611, "c": 10.486, "beta": 114.97}, "sites": [["Ca", "8f", 0.1686, 0.0832, 0.2494], ["Pd", "4c", 0.25, 0.25, 0], ["Pd", "8f", 0.0856, 0.2429, 0.5005], ["Al", "4e", 0, 0.3747, 0.25], ["Al", "8f", 0.0585, 0.0843, 0.9241], ["Al", "8f", 0.102, 0.3184, 0.7477], ["Al", "8f", 0.1011, 0.4157, 0.0547], ["Al", "8f", 0.2245, 0.4173, 0.4272]], "relaxed_in": "r²SCAN", "starting_structure": "a calculated one from the Alexandria database"}, "ground_state": {"method": "r²SCAN", "program": "our DFT code", "energy_above_hull_meV_per_atom": 0, "magnetic_order": "none"}, "notes_on_the_results": {"notes": ["By Löwdin's projections, Al2's p orbital along the axis of Vzz holds 0.69 electrons, and the two across it 0.79 each on average; Al4's p orbital along the axis of Vzz holds 0.60 electrons, and the two across it 0.80 each on average; Al5's p orbital along the axis of Vzz holds 0.70 electrons, and the two across it 0.79 each on average. These counts move charge from anions to cations, so they compare only between sites with like neighbours, and to about 0.03 electron. In our tests an imbalance of under 0.2 electron followed the gradient poorly.", "The gradient at Pd1 and Pd2 is what is left of large parts that cancel. In our repeats of gradients over 0.3 × 10²¹ V/m² that passed our other checks, our DFT code's and VASP's sizes differed by over a quarter at 3 of 36 sites of Pd and 12 of 55 of Pt.", "At Ca, Pd1 and Pd2, a coarser mesh of k-points may change the gradient by up to a quarter, or by 0.04 × 10²¹ V/m² where it is small.", "Where the asymmetry is near 1, Vzz's sign and axis say little."]}, "run_times": {"this_property": ["Our DFT code, r²SCAN single point with electric field gradients, 2 runs (28 atoms): 16 s (128 k-points) and 25 s (240 k-points) on 16 vCPUs (AMD EPYC).", "Our DFT code, r²SCAN single point (28 atoms, 192 k-points): 31 s on 16 vCPUs (AMD EPYC).", "Together these used 19 vCPU-minutes."]}}